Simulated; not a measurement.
{"formula": "Sr3P14", "space_group": "P2_1/c", "property": "phonon spectrum", "method": {"name": "harmonic phonons by finite displacements in r²SCAN", "program": "The DFT code for the forces and phonopy 4.13 for the interpolation, with our own scripts for the force constants and sums", "known_error": "In our tests of r²SCAN on insulators without moments, the highest optical frequency at Γ, without any longitudinal shift, was typically 1.3% from the measured one (91 crystals) and the entropy at 298 K 1.2% (62), with nine in ten within about 6 and 4%, but one soft polar mode was 30% too low."}, "notes": ["The force constants are from frozen waves at 8 distinct wavevectors, on a superlattice that is at least 12 Å across.", "The LO–TO splitting is from Born charges and ε∞ found by perturbation theory with r²SCAN.", "The sums over the modes are given whether or not the crystal survives to each temperature, and leave out anharmonicity and thermal expansion.", "An instability between the calculated wavevectors could be missed, as could a weak one to a uniform strain.", "The Debye temperature is that of a Debye spectrum with the same mean frequency, and can lie far from the usual one, which rests on the sound waves.", "The dispersion's lines are in the reciprocal axes of the conventional cell, and run from Γ up to the wave that doubles the primitive cell. A point with * is interpolated, which is least sure for the lowest branches, and can make a real mode imaginary. At ζ = 0 the longitudinal modes have their shift for that direction. Only the lowest and the highest modes are listed, and … stands for the rest.", "Wavevectors q are in the reciprocal axes of the conventional cell.", "The remaining notes are on the crystal's structure and ground state.", "The gap in r²SCAN is typically 20 to 30% too narrow, by our tests."], "values": {"has_imaginary_modes": false, "highest_frequency_cm-1": 473, "optical_frequencies_at_gamma_cm-1": [36, 47, 50, 51, 53, 55, 55, 55, 66, 70, 70, 76, 76, 81, 83, 84, 84, 90, 91, 91, 93, 94, 97, 98, 101, 103, 104, 106, 108, 114, 115, 120, 122, 123, 126, 133, 135, 139, 140, 219, 220, 221, 222, 234, 234, 236, 238, 250, 250, 252, 253, 283, 284, 284, 284, 292, 292, 292, 293, 312, 313, 315, 315, 316, 316, 318, 319, 340, 341, 343, 343, 386, 387, 387, 388, 415, 415, 415, 416, 419, 420, 424, 424, 431, 433, 433, 433, 453, 453, 454, 455, 462, 463, 465, 466, 468, 471, 471, 473], "frequencies_at_zone_boundary_cm-1": {"q = (0, 1/2, 0)": [28, 28, 30, 30, 44, 44, 51, 51, 55, 55, 61, 61, 67, 67, 77, 77, 80, 80, 87, 87, 90, 90, 95, 95, 98, 98, 101, 101, 105, 105, 107, 107, 110, 110, 119, 119, 130, 130, 135, 135, 144, 144, 220, 220, 221, 221, 234, 234, 237, 237, 250, 250, 254, 254, 284, 284, 284, 284, 292, 292, 293, 293, 312, 312, 315, 315, 316, 316, 319, 319, 340, 340, 343, 343, 387, 387, 387, 387, 415, 415, 416, 416, 420, 420, 424, 424, 432, 432, 433, 433, 453, 453, 455, 455, 462, 462, 466, 466, 469, 469, 472, 472], "q = (0, 0, 1/2)": [30, 30, 36, 36, 43, 43, 45, 45, 55, 55, 65, 65, 67, 67, 72, 72, 81, 81, 84, 84, 86, 86, 93, 93, 95, 95, 98, 98, 108, 108, 116, 116, 117, 117, 123, 123, 125, 125, 135, 135, 138, 138, 221, 221, 221, 221, 236, 236, 238, 238, 251, 251, 252, 252, 282, 282, 285, 285, 292, 292, 294, 294, 313, 313, 315, 315, 316, 316, 317, 317, 341, 341, 342, 342, 386, 386, 388, 388, 414, 414, 416, 416, 422, 422, 422, 422, 432, 432, 433, 433, 453, 453, 454, 454, 463, 463, 465, 465, 470, 470, 471, 471], "q = (0, 1/2, 1/2)": [34, 34, 36, 36, 47, 47, 48, 48, 53, 53, 61, 61, 70, 70, 72, 72, 80, 80, 85, 85, 90, 90, 91, 91, 95, 95, 96, 96, 108, 108, 114, 114, 116, 116, 122, 122, 126, 126, 136, 136, 139, 139, 221, 221, 221, 221, 236, 236, 237, 237, 251, 251, 252, 252, 282, 282, 285, 285, 291, 291, 294, 294, 313, 313, 314, 314, 317, 317, 317, 317, 341, 341, 343, 343, 386, 386, 388, 388, 415, 415, 416, 416, 422, 422, 422, 422, 432, 432, 433, 433, 453, 453, 454, 454, 463, 463, 465, 465, 470, 470, 471, 471], "q = (1/2, 0, 0)": [37, 39, 43, 43, 47, 50, 54, 54, 59, 62, 68, 70, 71, 73, 73, 74, 77, 80, 81, 82, 88, 90, 90, 92, 95, 101, 101, 104, 108, 111, 112, 112, 115, 117, 118, 120, 121, 123, 126, 131, 133, 140, 219, 219, 219, 220, 235, 235, 236, 238, 251, 252, 252, 254, 279, 279, 280, 284, 285, 288, 288, 292, 312, 313, 313, 316, 318, 318, 319, 319, 341, 343, 343, 345, 386, 386, 386, 387, 414, 415, 416, 416, 420, 421, 423, 424, 431, 432, 433, 433, 456, 456, 456, 457, 463, 465, 465, 467, 468, 469, 469, 470], "q = (1/2, 0, 1/2)": [38, 38, 50, 50, 54, 54, 55, 55, 64, 64, 69, 69, 72, 72, 73, 73, 82, 82, 86, 86, 87, 87, 91, 91, 95, 95, 98, 98, 101, 101, 108, 108, 116, 116, 118, 118, 128, 128, 130, 130, 136, 136, 219, 219, 220, 220, 235, 235, 238, 238, 251, 251, 253, 253, 279, 279, 282, 282, 287, 287, 290, 290, 312, 312, 316, 316, 318, 318, 319, 319, 341, 341, 344, 344, 385, 385, 387, 387, 415, 415, 416, 416, 422, 422, 422, 422, 432, 432, 433, 433, 456, 456, 456, 456, 465, 465, 465, 465, 468, 468, 470, 470], "q = (1/2, 1/2, 1/2)": [38, 38, 50, 50, 56, 56, 57, 57, 67, 67, 69, 69, 69, 69, 75, 75, 80, 80, 83, 83, 86, 86, 90, 90, 98, 98, 101, 101, 104, 104, 108, 108, 116, 116, 118, 118, 124, 124, 130, 130, 136, 136, 219, 219, 220, 220, 236, 236, 237, 237, 251, 251, 253, 253, 279, 279, 281, 281, 287, 287, 290, 290, 312, 312, 316, 316, 318, 318, 319, 319, 341, 341, 344, 344, 386, 386, 387, 387, 415, 415, 416, 416, 422, 422, 422, 422, 432, 432, 433, 433, 456, 456, 456, 456, 465, 465, 465, 465, 468, 468, 470, 470], "q = (1/2, 1/2, 0)": [40, 40, 42, 42, 51, 51, 55, 55, 60, 60, 68, 68, 72, 72, 75, 75, 76, 76, 86, 86, 88, 88, 91, 91, 99, 99, 103, 103, 108, 108, 109, 109, 118, 118, 118, 118, 121, 121, 128, 128, 137, 137, 219, 219, 220, 220, 235, 235, 236, 236, 252, 252, 253, 253, 279, 279, 282, 282, 286, 286, 291, 291, 312, 312, 315, 315, 318, 318, 319, 319, 342, 342, 344, 344, 386, 386, 387, 387, 414, 414, 416, 416, 420, 420, 424, 424, 432, 432, 433, 433, 456, 456, 457, 457, 464, 464, 466, 466, 469, 469, 470, 470]}, "dispersion_cm-1": {"(ζ, 0, 0)": {"ζ = 0": [0, 0, 0, 36, 47, 50, 51, 53, 55, 55, 61, 66, 70, 70, 75, 78, 81, "…", 466, 468, 471, 471, 473], "ζ = 1/4*": [27, 33, 40, 48, 48, 50, 51, 54, 58, 62, 63, 68, 71, 72, 75, "…", 465, 469, 470, 470, 471], "ζ = 1/2": [37, 39, 43, 43, 47, 50, 54, 54, 59, 62, 68, 70, 71, 73, 73, "…", 467, 468, 469, 469, 470]}, "(0, ζ, 0)": {"ζ = 0": [0, 0, 0, 38, 47, 50, 51, 53, 55, 55, 55, 66, 70, 70, 75, 76, 82, "…", 466, 468, 471, 471, 473], "ζ = 1/4*": [15, 16, 25, 36, 41, 49, 50, 53, 55, 56, 57, 66, 67, 72, 72, "…", 466, 468, 470, 472, 473], "ζ = 1/2": [28, 28, 30, 30, 44, 44, 51, 51, 55, 55, 61, 61, 67, 67, 77, 77, 80, 80, 87, 87, 90, 90, 95, 95, 98, 98, 101, 101, 105, 105, "…", 455, 455, 462, 462, 466, 466, 469, 469, 472, 472]}, "(0, 0, ζ)": {"ζ = 0": [0, 0, 0, 36, 47, 50, 53, 53, 55, 55, 59, 66, 70, 70, 75, 80, 81, "…", 466, 468, 471, 471, 473], "ζ = 1/4*": [18, 19, 28, 37, 43, 47, 47, 51, 54, 56, 58, 62, 70, 73, 78, 79, "…", 466, 469, 471, 471, 472], "ζ = 1/2": [30, 30, 36, 36, 43, 43, 45, 45, 55, 55, 65, 65, 67, 67, 72, 72, 81, 81, 84, 84, 86, 86, 93, 93, 95, 95, 98, 98, 108, 108, "…", 454, 454, 463, 463, 465, 465, 470, 470, 471, 471]}}, "density_of_states": {"bin_width_cm-1": 25, "percent_of_modes": [0, 5, 9, 11, 10, 5, 0, 0, 4, 4, 4, 8, 8, 4, 0, 4, 8, 4, 12]}, "mean_frequency_cm-1": 244, "mean_frequency_by_element_cm-1": {"Sr": 86, "P": 277}, "debye_temperature_of_the_mean_frequency_K": 468, "widest_gap_cm-1": 71, "branch_groups": [{"branches": 42, "range_cm-1": [0, 147], "kinetic_energy_percent": {"P": 58, "Sr": 42}}, {"branches": 4, "range_cm-1": [218, 222], "kinetic_energy_percent": {"P": 99}}, {"branches": 4, "range_cm-1": [234, 241], "kinetic_energy_percent": {"P": 97}}, {"branches": 4, "range_cm-1": [250, 254], "kinetic_energy_percent": {"P": 97}}, {"branches": 8, "range_cm-1": [279, 294], "kinetic_energy_percent": {"P": 99}}, {"branches": 8, "range_cm-1": [312, 320], "kinetic_energy_percent": {"P": 100}}, {"branches": 4, "range_cm-1": [340, 345], "kinetic_energy_percent": {"P": 100}}, {"branches": 4, "range_cm-1": [385, 388], "kinetic_energy_percent": {"P": 100}}, {"branches": 8, "range_cm-1": [414, 425], "kinetic_energy_percent": {"P": 100}}, {"branches": 4, "range_cm-1": [431, 433], "kinetic_energy_percent": {"P": 100}}, {"branches": 12, "range_cm-1": [453, 473], "kinetic_energy_percent": {"P": 100}}], "zero_point_energy_meV_per_atom": 45.3, "vibrational_free_energy_meV_per_atom": {"50 K": 45, "100 K": 41, "200 K": 25, "298 K": -1, "600 K": -119, "1000 K": -334}, "vibrational_entropy_J_per_K_mol_atoms": {"50 K": 4.0, "100 K": 10.3, "200 K": 20.9, "298 K": 29.0, "600 K": 45.1, "1000 K": 57.5}, "isochoric_heat_capacity_J_per_K_mol_atoms": {"50 K": 6.5, "100 K": 11.8, "200 K": 18.7, "298 K": 21.6, "600 K": 24.0, "1000 K": 24.6}, "isochoric_specific_heat_at_298_K_J_per_g_K": 0.528, "mean_on_site_force_constant_N_per_m": {"Sr": 47, "P": 176}, "rms_displacement_along_one_axis_at_298_K_Å": {"Sr": 0.146, "P": 0.127}, "rms_displacement_along_one_axis_at_0_K_Å": {"Sr": 0.052, "P": 0.057}, "rms_displacement_by_axis_at_298_K_Å": {"Sr": {"a": 0.15, "b": 0.14, "c": 0.126}, "P": {"a": 0.123, "b": 0.123, "c": 0.132}}}, "structure": {"cell": {"a": 6.386, "b": 12.804, "c": 11.782, "beta": 122.72}, "sites": [["Sr", "2a", 0, 0, 0], ["Sr", "4e", 0.1954, 0.1578, 0.3872], ["P", "4e", 0.0273, 0.1472, 0.6461], ["P", "4e", 0.2454, 0.2273, 0.1376], ["P", "4e", 0.2526, 0.0021, 0.684], ["P", "4e", 0.2792, 0.0822, 0.859], ["P", "4e", 0.3796, 0.7079, 0.7287], ["P", "4e", 0.3888, 0.6758, 0.5485], ["P", "4e", 0.4266, 0.5516, 0.8186]], "relaxed_in": "r²SCAN", "starting_structure": "a calculated one from the Materials Project"}, "ground_state": {"method": "r²SCAN", "program": "dft", "energy_above_hull_meV_per_atom": 3, "magnetic_order": "none"}, "notes_on_the_results": {"notes": ["The optical frequencies at Γ are without the shift of the longitudinal modes, which takes none above the highest.", "The zone's boundary is listed only where a wave doubles the cell. The softest mode there has 55% of its kinetic energy on P and 45% on Sr. Sr moves furthest."]}, "run_times": {"this_property": ["r²SCAN single point, 240 runs: from 17 s (34 atoms, 32 k-points) to 67 s (68 atoms, 16 k-points) on 16 vCPUs (AMD EPYC), summing to 2.4 h.", "r²SCAN DFPT permittivity and Born charges with their ground state (34 atoms, 24 k-points, further k-points of its own for the field's response): 2.6 min on 16 vCPUs (AMD EPYC).", "phonopy, phonon spectrum and thermal properties from given force constants (34 atoms): 9 s on 4 vCPUs (AMD EPYC).", "phonopy, phonon density of states from given force constants (34 atoms): 3 s on 4 vCPUs (AMD EPYC).", "phonopy, phonon dispersion from given force constants (34 atoms): 2 s on 4 vCPUs (AMD EPYC).", "Together these used 39 vCPU-hours."]}}